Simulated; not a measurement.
{"formula": "Bi12TiO20", "space_group": "I23", "property": "the elastic constants, and the bulk, shear and Young's moduli", "method": {"name": "small strains, starting from the crystal as relaxed in SCAN", "program": "VASP 6.6.1", "run_in": "SCAN", "as_run": ["VASP strained the relaxed crystal, in SCAN."], "in_general": "The cell is strained slightly along each independent direction, its atoms are relaxed, and the elastic constants are read from the stresses, in the ground state's own method and magnetic order. The moduli are Hill's means for a dense polycrystal at 0 K. They say how a perfect crystal gives at first, and nothing of when it yields or breaks. Our DFT code, VASP or ABINIT gives the forces and stresses, and our own scripts fit the constants to them. Outside our DFT code they also relax the atoms, and they correct VASP's stress for its cutoff."}, "notes": ["VASP strained the relaxed crystal, in SCAN."], "caution": "Some of these results are doubtful; see the notes after them.", "structure": {"cell": {"a": 10.177}, "sites": [["Bi", "24f", 0.015, 0.1751, 0.3194], ["Ti", "2a", 0, 0, 0], ["O", "8c", 0.1923, 0.1923, 0.1923], ["O", "8c", 0.3966, 0.3966, 0.3966], ["O", "24f", 0.0119, 0.3667, 0.7479]], "relaxed_in": "SCAN", "starting_structure": "a calculated one from the Materials Project"}, "values": {"bulk_modulus_in_GPa": null, "shear_modulus_in_GPa": null, "Young's_modulus_in_GPa": null}, "notes_on_the_results": {"notes": ["Stiffness: no reliable result. Two cells with opposite strains lie on average 0.06 meV per atom lower than they would if their stress were linear in the strain, so the stresses give no reliable elastic constants. That happens where the atoms are about to shift off their places, and any strain of that kind tips them.", "A linear fit to the stresses all the same gives, in GPa, C₁₁ = 132, C₁₂ = 32.7, C₄₄ = 26.5 (atoms relaxed under strains of about 1%). Hill's mean of those gives a bulk modulus of 65.9 GPa and a shear modulus of 34.2 GPa. These numbers may be far off, and don't count as results."]}, "run_times": {"this_calculation": ["The learned potential PET-OMat, finite-difference Hessian to precondition DFT's relaxation, 3 runs (33 atoms): 16 to 20 s each on 4 vCPUs (AMD EPYC), summing to 54 s.", "VASP, SCAN relaxation in a fixed cell for the elastic constants, 3 runs (33 atoms, 32 k-points): from 21 min (5 steps) to 2.2 h (21 steps) on 16 vCPUs (Intel Xeon), summing to 4.1 h.", "Together these used 65 vCPU-hours."]}}